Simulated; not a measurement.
{"formula": "TaSe2", "space_group": "P6_3/mmc", "property": "phonon-limited electrical resistivity", "method": {"name": "An attempt at harmonic phonons and their coupling to each spin's electrons by linear response in PBEsol, without spin–orbit coupling", "program": "dft", "known_error": "It leaves out magnons and disorder of the spins, and in our tests it gave 0.24 to 0.79 times the measured resistivities of seven magnets that are ordered at 300 K, and Fe's current a polarisation of 21%, against 77% measured in a film (arXiv:2412.20531)."}, "notes": ["It's in PBEsol since we don't run r²SCAN's linear response on magnets."], "caution": "The crystal's structure or ground state is in some doubt; see the notes after the results.", "structure": {"cell": {"a": 3.456, "c": 12.91}, "sites": [["Ta", "2b", 0, 0, 0.25], ["Se", "4f", "1/3", "2/3", 0.1211]], "relaxed_in": "r²SCAN+rVV10", "starting_structure": "a measured one from the Crystallography Open Database"}, "values": {"resistivity_300K_microohm_cm": null}, "ground_state": {"method": "r²SCAN+rVV10", "program": "dft", "energy_above_hull_meV_per_atom": 0, "magnetic_order": "ferromagnetic", "kind_of_order_is_decided_in_this_method": false}, "notes_on_the_results": {"notes": ["No value is given. PBEsol loses its moments, so the response would be of another state than the ground state's. Either state may be the real one.", "The remaining notes are on the crystal's structure and ground state.", "The magnetic order is undecided, since the lowest states are too close to rank with confidence. DFT often gives a metal weak moments that the real one lacks, so this one's may not be real.", "The ground state leaves out spin–orbit coupling, which is strong on Ta, and can change or remove the moments, and with them the order and any gap."]}, "run_times": {"this_property": ["PBEsol single point (6 atoms, 98 k-points, spin-polarised): 7 s on 4 vCPUs (AMD EPYC).", "PBEsol relaxation, 2 runs (6 atoms): 20 s (363 k-points, spin-polarised, 8 steps) and 21 s (900 k-points, 6 steps) on 4 vCPUs (AMD EPYC).", "PBEsol relaxation (6 atoms, 900 k-points, spin-polarised, 2 steps): 8 s on 16 vCPUs (AMD EPYC).", "Together these used 5.3 vCPU-minutes."]}}